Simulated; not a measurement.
{"formula": "MoSb", "space_group": "P4/nmm", "property": "Mössbauer parameters", "of": {"nucleus": "121Sb"}, "method": {"name": "r²SCAN+rVV10", "program": "dft", "known_error": "In our tests its isomer shifts missed 16 measured ones by 0.5 mm/s on average, and its quadrupole couplings missed 83 measured ones of various elements, three of them Sb's, by 10% in the median."}, "notes": ["The parameters are for atoms at rest. Velocities are for the γ ray of 37.13 keV. The coupling is eQVzz, for the ground level's tabulated quadrupole moment Q of −543 mb (Stone, IAEA, INDC(NDS)-0833, 2021).", "The isomer shift is against InSb, from the density at the nucleus by a straight line that is fitted to the measured shifts of 16 sites. In our tests that line put InSb itself at +0.47 mm/s, and not at zero. How well it ranks similar crystals hasn't been tested.", "Spin–orbit coupling is left out, which can move the gradients at and beside Sb. In our tests it moved some heavy elements' by next to nothing, and Bi's in Bi₂Se₃ by over half."], "values": {"sites": {"Sb": {"isomer_shift_mm_per_s": -2.28, "quadrupole_coupling_mm_per_s": 6.44, "Vzz_1e21_V_per_m2": -14.7, "asymmetry": 0, "Vzz_axis": "along c (towards a neighbouring Mo)"}}}, "structure": {"origin_choice": 2, "cell": {"a": 3.228, "c": 8.054}, "sites": [["Mo", "2c", 0.25, 0.25, 0.0844], ["Sb", "2c", 0.25, 0.25, 0.6927]], "relaxed_in": "r²SCAN+rVV10", "starting_structure": "a calculated one from the Alexandria database"}, "ground_state": {"method": "r²SCAN+rVV10", "program": "dft", "energy_above_hull_meV_per_atom": 115, "magnetic_order": "none"}, "notes_on_the_results": {"notes": ["By Löwdin's projections, Sb's valence shell holds 1.74 s and 3.18 p electrons, of which the p orbital along the axis of Vzz holds 1.18 electrons, and the two across it 1.00 each on average. These counts move charge from anions to cations, so they compare only between sites with like neighbours, and to about 0.03 electron. In our tests an imbalance of under 0.2 electron followed the gradient poorly. In a few test crystals an s electron was worth about −19 mm/s of shift, and a p electron +1."]}, "run_times": {"this_property": ["r²SCAN+rVV10 single point with electric field gradients, 2 runs (4 atoms): 8 s (4,536 k-points) and 13 s (12,168 k-points) on 16 vCPUs (AMD EPYC).", "r²SCAN+rVV10 single point (4 atoms, 2,560 k-points): 19 s on 4 vCPUs (AMD EPYC).", "Together these used 6.9 vCPU-minutes."]}}